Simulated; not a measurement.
{"material": "amorphous SiO₂/largely crystalline HfO₂ with an oxide layer of W", "family": "dipole layers between amorphous silica and largely crystalline hafnia", "design": {"dopant": "W", "codopant": null, "share": 50}, "added_cations_1e14_per_cm2": {"W": 7.26}, "method": "Learned potentials made this structure. NEP89 quenched the two films, and PET-MAD relaxed them, and then, with every mass set to 25 u, melted the middle of the stack at 5000 K, held it at 3200 K for 4.5 ps, cooled it to 1400 K in 9 ps and then to 100 K, and relaxed it. r²SCAN at 500 eV (PAW, Γ point, dipole correction) then relaxed it for up to 12 steps, towards 0.12 eV/Å. Atoms tagged 0 stayed where the potentials put them, and those tagged 2 moved as one body. The undoped stacks' and crystalline oxides' values were calculated beforehand in the DFT code, with the same PAW files. A threshold shift is the vacuum step of a blank, which is the same stack with a layer of HfO₂, less this stack's.", "check_against_measurements": "This method missed its check: for six elements, differences between mean shifts were 0.32 V off, where 0.25 was allowed and predicting no change gives 0.44. That supports a large change's direction, and not its size. The other quantities are unchecked. No measured shift was compared for W.", "limits": "There is no silicon channel, gate metal or fixed charge, and the layer was put at the interface by hand. The potentials have no explicit long-range electrostatics. PET-MAD's energies favour large dipoles more than r²SCAN's do, so it probably exaggerates differences between layers. The slab's free faces can set its gap. The melt's height is fixed by an assumed volume for each oxide, which the added thickness mostly repeats.", "note": "This is one small glass. Its step scatters from glass to glass by 0.6 to 1.2 V, depending on the layer, so only the mean of many is a prediction. A state's shares are as the DFT code divides it among the atoms, and another division would give other shares.", "zero_of_the_shifts": "The blank only adds HfO₂ to HfO₂, which should shift nothing, yet its vacuum step lies 0.26 ± 0.05 V from that of the stack with no layer, for an unknown cause. So the zero of these shifts is unsure by about that much, and those from the blank were mostly more negative than the measured ones. This layer's mean shift is negative from the blank and positive from the stack with no layer, so the calculation doesn't show which way it moves a threshold.", "threshold_shift_of_all_cells_V": {"mean": -0.239, "standard_error": 0.08, "cells": 127, "mean_from_the_stack_with_no_layer": 0.022}, "r2SCAN": {"vacuum_step_hafnia_less_silica_eV": -0.349, "slab_gap_eV": 2.116, "highest_filled_state_shares": {"O": 0.94, "Si": 0.0, "Hf": 0.05, "W": 0.0}, "lowest_empty_state_shares": {"O": 0.39, "Si": 0.01, "Hf": 0.02, "W": 0.58}, "threshold_shift_V": -0.667, "largest_force_left_eV_per_angstrom": 0.114, "dopants": {"W": {"effective_coordination_number": 4.59, "oxygen_bond_angstrom": 1.842, "share_of_its_oxygens_on_Si": 0.12, "share_of_its_oxygens_on_Hf": 0.53}}, "Si_O_Si_bridges": 46, "oxygens_on_one_Si": 4, "O_O_bonds": 0}, "structure_from_the_learned_potentials": {"cell_angstrom": [10.5, 10.5, 31.0], "elements": "O Si O O O Si Si Si Si O O Si O O O O Si O O O O O O Si O Si O O O O O Si O O O O Si O O Si O O Si O Si Si O O O Si Si Si Si O Si Si O Si O O O Si Si O O O O O O O O O O Hf O O O Hf Hf Hf O O O Hf O O O O Hf Hf Hf Hf O Hf Hf O O O O O Hf Hf O O O Hf Hf Hf O O O O O O O Hf O O O O O O O Hf O O Hf Hf Hf O O Hf O O O O Hf O O O O O O Hf O O W O O O W W O O W O W O O W O O O O O W O O O O O O O W O O", "tags": "10011101111111000001100011010111011110101011100001010001110100000111000122221112212121111111212211222121222122221112111221121212211122112211221211111111111111111111111111111111", "positions_angstrom": [[4.688, 9.938, 12.063], [4.524, 10.298, 5.939], [1.972, 4.996, 6.485], [3.258, 10.482, 9.953], [1.984, 3.518, 10.553], [4.453, 2.612, 12.024], [3.104, 3.962, 7.055], [9.973, 6.291, 11.962], [5.758, 8.983, 11.302], [1.004, 8.544, 10.248], [8.656, 6.222, 12.866], [0.776, 8.803, 11.836], [3.201, 1.557, 12.12], [7.462, 2.752, 10.363], [4.598, 0.019, 7.577], [3.506, 0.895, 5.276], [0.924, 6.164, 6.95], [7.426, 4.479, 6.332], [9.435, 8.549, 8.649], [1.862, 4.846, 13.302], [7.289, 9.366, 11.545], [1.912, 10.171, 6.88], [0.801, 6.593, 8.519], [9.848, 1.529, 6.283], [0.617, 7.304, 12.521], [7.447, 5.202, 12.482], [3.828, 8.836, 5.715], [8.292, 1.121, 12.328], [4.62, 3.964, 6.388], [4.155, 3.858, 13.0], [3.384, 5.543, 11.122], [10.471, 7.616, 9.423], [3.237, 8.404, 8.233], [5.862, 1.947, 12.341], [6.268, 5.639, 13.475], [3.842, 6.489, 13.598], [3.257, 0.004, 11.588], [7.57, 10.186, 7.532], [7.824, 3.661, 12.817], [2.565, 8.672, 6.759], [9.879, 9.562, 12.071], [9.697, 3.078, 6.69], [7.381, 2.373, 11.949], [5.587, 7.557, 12.008], [5.385, 6.993, 13.514], [2.15, 1.126, 6.159], [9.974, 0.565, 7.596], [9.91, 5.659, 6.566], [6.497, 2.114, 6.919], [3.357, 4.277, 10.086], [7.138, 0.727, 6.348], [8.593, 10.305, 11.453], [8.919, 4.444, 7.038], [8.658, 4.427, 8.656], [4.135, 9.626, 8.862], [7.338, 4.192, 9.61], [5.383, 9.008, 9.714], [3.336, 5.248, 12.741], [6.092, 4.233, 8.534], [2.048, 9.685, 12.287], [2.488, 2.455, 7.054], [8.942, 10.105, 8.414], [6.124, 3.7, 6.991], [1.508, 7.546, 6.276], [8.492, 1.073, 5.504], [7.145, 5.245, 10.853], [8.762, 0.19, 9.895], [9.594, 6.765, 10.474], [3.309, 4.565, 8.52], [6.03, 0.002, 5.403], [0.724, 1.404, 5.426], [4.506, 3.218, 10.507], [3.601, 2.746, 23.906], [5.351, 3.862, 24.188], [0.104, 5.272, 23.706], [5.344, 5.233, 25.657], [9.412, 5.936, 18.195], [7.085, 10.457, 21.483], [7.049, 5.21, 21.578], [7.104, 1.279, 25.297], [7.102, 0.022, 23.715], [9.034, 4.112, 22.107], [1.85, 10.483, 25.669], [5.304, 2.5, 20.515], [7.099, 7.996, 23.898], [3.675, 9.223, 20.157], [1.815, 9.555, 22.035], [3.744, 7.435, 16.577], [10.439, 0.102, 21.555], [3.754, 0.06, 21.66], [1.921, 8.133, 20.167], [1.924, 3.127, 20.112], [3.59, 5.273, 23.706], [10.23, 4.248, 18.02], [8.855, 3.861, 24.191], [8.848, 5.236, 25.658], [3.248, 1.611, 20.499], [5.259, 4.059, 22.092], [8.857, 10.483, 25.667], [5.352, 10.484, 25.671], [5.349, 9.114, 24.198], [3.641, 5.422, 21.522], [3.598, 0.022, 23.714], [7.235, 3.393, 20.682], [0.104, 2.746, 23.908], [3.595, 6.524, 25.291], [1.852, 3.863, 24.194], [0.052, 5.71, 21.595], [0.103, 0.024, 23.71], [0.098, 7.998, 23.901], [5.355, 2.426, 25.717], [1.844, 7.676, 25.721], [1.901, 4.182, 21.947], [1.636, 7.552, 18.146], [5.341, 1.291, 22.143], [3.603, 1.277, 25.297], [6.688, 5.889, 19.344], [8.591, 6.406, 21.198], [5.393, 6.54, 21.51], [1.854, 2.426, 25.724], [5.349, 7.674, 25.719], [0.928, 10.001, 19.784], [0.437, 2.076, 21.263], [7.096, 6.526, 25.287], [0.052, 3.731, 16.04], [7.094, 5.272, 23.702], [5.329, 8.039, 20.1], [8.85, 9.114, 24.194], [0.104, 1.275, 25.298], [10.488, 4.236, 20.146], [5.392, 9.231, 21.988], [8.718, 7.467, 19.294], [7.106, 2.747, 23.904], [8.845, 7.676, 25.718], [7.207, 8.683, 20.147], [0.867, 2.142, 18.527], [1.847, 9.114, 24.194], [3.597, 7.997, 23.907], [10.269, 4.665, 11.753], [3.771, 4.032, 20.074], [1.848, 5.234, 25.668], [8.853, 2.427, 25.724], [8.902, 9.416, 22.063], [0.097, 6.528, 25.291], [8.5, 1.502, 21.939], [5.838, 3.064, 18.491], [0.798, 3.174, 11.933], [8.789, 3.078, 18.793], [0.042, 7.382, 20.307], [9.214, 8.838, 15.291], [9.091, 2.677, 20.586], [8.428, 9.356, 16.706], [7.742, 7.835, 17.424], [6.717, 9.95, 16.204], [5.12, 8.905, 16.347], [0.85, 2.667, 13.677], [2.77, 6.288, 17.607], [4.434, 5.206, 17.485], [3.545, 6.712, 19.502], [6.097, 4.731, 17.984], [7.121, 4.728, 16.62], [9.604, 9.118, 18.303], [4.007, 10.125, 15.999], [5.664, 7.98, 14.733], [2.756, 2.93, 15.702], [1.562, 3.954, 15.099], [1.77, 4.752, 18.427], [6.254, 0.823, 19.923], [1.427, 10.317, 17.137], [9.316, 0.868, 19.848], [9.282, 0.613, 17.01], [5.275, 8.659, 18.124], [2.022, 5.535, 15.973], [0.222, 0.384, 18.189], [10.488, 1.883, 11.207], [1.994, 6.703, 21.655]]}, "structure_after_r2SCAN": {"cell_angstrom": [10.5, 10.5, 31.0], "elements": "O Si O O O Si Si Si Si O O Si O O O O Si O O O O O O Si O Si O O O O O Si O O O O Si O O Si O O Si O Si Si O O O Si Si Si Si O Si Si O Si O O O Si Si O O O O O O O O O O Hf O O O Hf Hf Hf O O O Hf O O O O Hf Hf Hf Hf O Hf Hf O O O O O Hf Hf O O O Hf Hf Hf O O O O O O O Hf O O O O O O O Hf O O Hf Hf Hf O O Hf O O O O Hf O O O O O O Hf O O W O O O W W O O W O W O O W O O O O O W O O O O O O O W O O", "tags": "10011101111111000001100011010111011110101011100001010001110100000111000122221112212121111111212211222121222122221112111221121212211122112211221211111111111111111111111111111111", "positions_angstrom": [[4.788, 9.892, 12.038], [4.524, 10.298, 5.939], [1.972, 4.996, 6.485], [3.288, 10.467, 9.971], [1.947, 3.338, 10.446], [4.446, 2.602, 12.054], [3.104, 3.962, 7.055], [9.914, 6.389, 11.96], [5.806, 8.905, 11.247], [1.04, 8.543, 10.238], [8.614, 6.232, 12.872], [0.82, 8.822, 11.828], [3.281, 1.48, 12.155], [7.405, 2.727, 10.347], [4.598, 0.019, 7.577], [3.506, 0.895, 5.276], [0.924, 6.164, 6.95], [7.426, 4.479, 6.332], [9.435, 8.549, 8.649], [1.72, 4.722, 13.172], [7.351, 9.226, 11.526], [1.912, 10.171, 6.88], [0.801, 6.593, 8.519], [9.848, 1.529, 6.283], [0.595, 7.345, 12.526], [7.449, 5.175, 12.46], [3.828, 8.836, 5.715], [8.236, 1.061, 12.314], [4.62, 3.964, 6.388], [4.057, 3.842, 13.001], [3.229, 5.464, 11.07], [10.481, 7.638, 9.423], [3.237, 8.404, 8.233], [5.879, 2.024, 12.404], [6.194, 5.546, 13.382], [3.734, 6.45, 13.474], [3.344, -0.042, 11.61], [7.57, 10.186, 7.532], [7.927, 3.65, 12.764], [2.565, 8.672, 6.759], [9.955, 9.65, 12.034], [9.697, 3.078, 6.69], [7.389, 2.359, 11.942], [5.536, 7.458, 11.877], [5.293, 6.893, 13.379], [2.15, 1.126, 6.159], [9.974, 0.565, 7.596], [9.91, 5.659, 6.566], [6.497, 2.114, 6.919], [3.301, 4.189, 10.066], [7.138, 0.727, 6.348], [8.588, 10.259, 11.444], [8.919, 4.444, 7.038], [8.658, 4.427, 8.656], [4.135, 9.626, 8.862], [7.334, 4.173, 9.602], [5.416, 9.004, 9.663], [3.191, 5.186, 12.686], [6.092, 4.233, 8.534], [2.132, 9.626, 12.289], [2.488, 2.455, 7.054], [8.942, 10.105, 8.414], [6.124, 3.7, 6.991], [1.508, 7.546, 6.276], [8.492, 1.073, 5.504], [7.164, 5.233, 10.832], [8.715, 0.163, 9.889], [9.525, 6.915, 10.495], [3.309, 4.565, 8.52], [6.03, 0.002, 5.403], [0.724, 1.404, 5.426], [4.485, 3.191, 10.523], [3.648, 2.297, 23.717], [5.398, 3.414, 23.998], [0.152, 4.824, 23.516], [5.392, 4.784, 25.467], [9.457, 5.52, 18.065], [7.129, 10.022, 21.297], [7.098, 4.745, 21.388], [7.151, 0.831, 25.108], [7.149, -0.426, 23.526], [9.085, 3.67, 21.911], [1.897, 10.034, 25.48], [5.359, 2.047, 20.295], [7.146, 7.548, 23.709], [3.707, 8.754, 20.001], [1.852, 9.111, 21.842], [3.737, 7.158, 16.44], [10.495, -0.348, 21.381], [3.787, -0.382, 21.472], [1.944, 7.699, 19.945], [1.991, 2.689, 19.908], [3.637, 4.824, 23.517], [10.282, 3.852, 17.854], [8.902, 3.412, 24.001], [8.895, 4.787, 25.468], [3.303, 1.167, 20.298], [5.31, 3.588, 21.897], [8.904, 10.035, 25.478], [5.399, 10.035, 25.481], [5.396, 8.665, 24.008], [3.692, 4.94, 21.378], [3.645, -0.427, 23.524], [7.287, 2.944, 20.492], [0.151, 2.297, 23.719], [3.642, 6.076, 25.102], [1.899, 3.415, 24.005], [0.093, 5.268, 21.413], [0.15, -0.425, 23.52], [0.145, 7.549, 23.712], [5.402, 1.977, 25.528], [1.891, 7.228, 25.532], [1.965, 3.707, 21.77], [1.602, 7.084, 17.961], [5.393, 0.833, 21.918], [3.65, 0.828, 25.108], [6.7, 5.45, 19.168], [8.632, 5.95, 21.009], [5.418, 6.072, 21.346], [1.901, 1.977, 25.535], [5.396, 7.225, 25.53], [0.988, 9.578, 19.585], [0.49, 1.635, 21.062], [7.144, 6.078, 25.097], [0.03, 3.401, 15.843], [7.141, 4.823, 23.512], [5.38, 7.584, 19.968], [8.897, 8.665, 24.004], [0.151, 0.826, 25.108], [10.567, 3.795, 19.961], [5.43, 8.787, 21.803], [8.767, 7.059, 19.144], [7.153, 2.298, 23.714], [8.892, 7.227, 25.529], [7.243, 8.24, 19.989], [0.926, 1.704, 18.323], [1.894, 8.665, 24.005], [3.644, 7.548, 23.718], [10.25, 4.822, 11.575], [3.817, 3.618, 19.873], [1.895, 4.785, 25.478], [8.9, 1.978, 25.535], [8.954, 8.982, 21.862], [0.145, 6.079, 25.102], [8.545, 1.069, 21.759], [5.851, 2.664, 18.28], [0.597, 3.225, 11.698], [8.854, 2.646, 18.617], [0.066, 6.997, 20.193], [9.153, 8.418, 15.084], [9.156, 2.209, 20.391], [8.443, 8.932, 16.545], [7.769, 7.408, 17.259], [6.747, 9.636, 16.161], [5.106, 8.655, 16.291], [0.708, 2.505, 13.348], [2.846, 5.91, 17.444], [4.528, 4.846, 17.159], [3.627, 6.295, 19.211], [6.144, 4.325, 17.771], [7.254, 4.293, 16.473], [9.63, 8.692, 18.135], [4.043, 9.954, 16.133], [5.58, 7.894, 14.575], [2.651, 2.468, 15.37], [1.522, 3.626, 14.888], [1.826, 4.342, 18.205], [6.352, 0.394, 19.71], [1.432, 9.839, 16.927], [9.355, 0.422, 19.66], [9.328, 0.172, 16.825], [5.342, 8.24, 18.013], [2.13, 5.126, 15.762], [0.271, -0.05, 18.001], [10.113, 2.152, 10.843], [2.062, 6.226, 21.39]]}, "run_times": ["melt and quench of 2 cells with the learned potential PET-MAD, 64 runs (176 atoms): 2,266 to 5,828 s each on 4 vCPUs (AMD EPYC, Intel Xeon).", "r²SCAN relaxation, 126 runs (176 atoms): 113 to 816 s each on 16 vCPUs (AMD EPYC, Intel Xeon).", "HSE06 single point, 4 runs (176 atoms): 574 to 992 s each on 16 vCPUs (AMD EPYC, Intel Xeon).", "r²SCAN relaxation (176 atoms): 554 s on 16 vCPUs (AMD EPYC)."]}